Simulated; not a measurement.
{"formula": "Na2MgSi5O12", "space_group": "P2/c", "property": "large polarons", "method": {"name": "r²SCAN, by Fröhlich's model and Feynman's solution of it, from the band masses, the Born charges and the vibrations at Γ", "program": "dft", "known_error": "In our tests on six simple semiconductors and halides, the electrons' coupling lay within 20% of the value that follows from measurements in five (listed by Devreese, arXiv:cond-mat/0004497) and was half of it in CuCl (whose measured phonon we took from memory), and holes, edges of d or f bands and compounds of Pb, Bi or Po weren't tested."}, "notes": ["Masses are in electron masses, at the polar phonons' energy from each band edge, and α is the Fröhlich coupling. The model leaves out short-range forces, which can trap a carrier whatever its α.", "The remaining notes are on the crystal's structure and ground state.", "The gap in r²SCAN is typically 20 to 30% too narrow, by our tests."], "structure": {"cell": {"a": 5.272, "b": 8.629, "c": 9.236, "beta": 104.62}, "sites": [["Na", "2e", 0, 0.052, 0.25], ["Na", "2f", 0.5, 0.4571, 0.25], ["Mg", "2e", 0, 0.6553, 0.25], ["Si", "2f", 0.5, 0.8469, 0.25], ["Si", "4g", 0.1989, 0.3351, 0.4628], ["Si", "4g", 0.3182, 0.1515, 0.0448], ["O", "4g", 0.0854, 0.2472, 0.0924], ["O", "4g", 0.1929, 0.4942, 0.9018], ["O", "4g", 0.2606, 0.1558, 0.8621], ["O", "4g", 0.3004, 0.307, 0.6439], ["O", "4g", 0.3168, 0.0151, 0.6243], ["O", "4g", 0.3994, 0.2336, 0.3872]], "relaxed_in": "r²SCAN", "starting_structure": "a measured one from the Crystallography Open Database"}, "values": {"electron_frohlich_coupling": 1.98, "electron_polaron_binding_meV": 175, "electron_polaron_mass_m_e": 0.65, "hole_frohlich_coupling": null, "hole_polaron_binding_meV": null, "hole_polaron_mass_m_e": null, "mean_longitudinal_polar_phonon_meV": 86}, "ground_state": {"method": "r²SCAN", "program": "dft", "energy_above_hull_meV_per_atom": 13, "magnetic_order": "none"}, "notes_on_the_results": {"notes": ["ε∞ is 2.72 and ε₀ is 7.09, and 1/ε∞ − 1/ε₀, as a mean over directions, is 0.226. The longitudinal polar modes that screen most lie between 39 and 145 meV. One mean stands for them only roughly.", "Electrons: the conductivity mass is 0.45, and α uses ⟨√m⟩² = 0.45. Summed over the polar modes, α is 1.98, and with a mean phonon of 86 meV the length √(ħ/2mω) is 9.9 Å. The polaron is bound by 175 meV, and its mass is 0.65.", "Holes: the conductivity mass is 8.3, and α uses ⟨√m⟩² = 12, over 2 bands. Summed over the polar modes, α is 10.09, and with a mean phonon of 86 meV the length √(ħ/2mω) is 1.9 Å. The polaron is bound by 1180 meV, and its mass is 2400. With the band's anisotropy, the coupling is taken to add to the polaron's mass as α = 12.06 would in a round band. The bands' mixing, which is left out, would make the polaron heavier. By direction and band, the masses run from about 4.0 to 41 or more, so one mass stands for them only roughly. The polaron's binding and mass are unsure, since so strongly coupled a carrier may well trap itself and hop, which a large polaron's model doesn't describe. None of these numbers for the holes counts as a value, since in r²SCAN another valley, or a flat stretch of the band, lies within 0.05 eV of their edge, and the model leaves that out."]}, "run_times": {"this_property": ["r²SCAN DFPT Γ-point phonons, permittivity and Born charges with their ground state (40 atoms, 24 k-points, further k-points of its own for the field's response): 1.7 min on 16 vCPUs (AMD EPYC).", "r²SCAN single point with band energies, 5 runs (40 atoms, 24 k-points): from 6 s (bands at 10 k-points) to 19 s (bands at 105 k-points) on 16 vCPUs, summing to 75 s.", "Together these used 47 vCPU-minutes."]}}